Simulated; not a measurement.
{"formula": "NiSi", "space_group": "Pnma", "property": "the formation energy and the cohesive energy", "method": {"name": "the RPA on formation and cohesion, starting from the crystal as relaxed in r²SCAN", "program": "VASP 6.6.1", "as_run": ["VASP calculated the energy by the RPA, with exact exchange, on r²SCAN's orbitals, for the structure that r²SCAN relaxed, and moved no atom."], "by_quantity": ["formation energy, cohesive energy: RPA"], "in_general": "Exact exchange plus correlation in the random-phase approximation (RPA), on r²SCAN's orbitals, for the relaxed crystal, its elements and most free atoms, without vibrations. It takes metals and magnets. In our tests it missed 41 measured formation enthalpies by 0.05 eV per atom on average, and r²SCAN by 0.07. Twelve light insulators' cohesive energies were 0.1 to 0.4 eV per atom below the measurements in Goldzak et al. (2022). VASP gives the exchange and correlation energies. In a second check, our DFT code repeats them for the crystal and most elements, but no free atom. Our own scripts combine and extrapolate runs with several cutoffs, k-meshes, boxes and frozen cores.", "caveats": ["The error is judged from the changes with the k-mesh and from tests against a second program. The cohesive energy's error also has an allowance for the free atoms, which is largest, and partly a guess, for an open d shell. Both errors leave out the RPA's own error.", "The RPA's orbitals, r²SCAN's and not PBEsol's, were chosen here partly because they matched measured energies and volumes slightly better, in tests that may have included this crystal."]}, "notes": ["VASP calculated the energy by the RPA, with exact exchange, on r²SCAN's orbitals, for the structure that r²SCAN relaxed, and moved no atom.", "The error is judged from the changes with the k-mesh and from tests against a second program. The cohesive energy's error also has an allowance for the free atoms, which is largest, and partly a guess, for an open d shell. Both errors leave out the RPA's own error. Between two forms of one formula the elements cancel, which usually leaves an error of 0.01 to 0.025 eV per atom. The calculations went as far as 54 k-points for NiSi."], "values": {"formation_energy_by_the_RPA_in_eV_per_atom": -0.38, "cohesive_energy_by_the_RPA_in_eV_per_atom": 4.75}, "structure": {"cell": {"a": 5.105, "b": 3.353, "c": 5.559}, "sites": [["Ni", "4c", 0.0079, 0.25, 0.1888], ["Si", "4c", 0.1787, 0.25, 0.584]], "relaxed_in": "r²SCAN", "starting_structure": "a measured one from the Crystallography Open Database"}, "notes_on_the_results": {"notes": ["Formation energy by the RPA: −0.38 ± 0.04 eV per atom, from ferromagnetic fcc Ni (space group Fm-3m) and Si (space group Fd-3m), whose energies were found beforehand. r²SCAN makes the moments of metallic Ni too large, so the magnetic part of its energy is the RPA's on PBEsol's orbitals, which in VASP changes the metal's energy by only 0.001 eV for each Ni atom. Solid Ni and Si are as r²SCAN+rVV10 relaxed them.", "r²SCAN itself gives a formation energy of −0.475 eV per atom.", "Cohesive energy by the RPA: 4.75 ± 0.31 eV per atom, from free atoms, without zero-point motion. For comparison, it gives 4.3 ± 0.6 for ferromagnetic fcc Ni and 4.46 for Si, in eV per atom.", "r²SCAN itself gives a cohesive energy of 5.14 eV per atom."], "on_the_method": {"uncertainty_of_the_calculation": {"formation energy": "0.04 eV per atom", "cohesive energy": "0.31 eV per atom"}}}, "run_times": {"this_calculation": ["Choice of k-meshes: 1 s on 4 vCPUs (AMD EPYC).", "VASP, r²SCAN ground state (8 atoms, 2,592 k-points): 12 min on 16 vCPUs (Intel Xeon).", "VASP, RPA@r²SCAN total energy with its ground state (8 atoms, 12 k-points, 460 eV cutoff, all bands, 307 eV response cutoff): 43 min on 32 vCPUs (AMD EPYC).", "VASP, EXX@r²SCAN energy with its ground state, 2 runs (8 atoms, 12 k-points): 65 to 73 s each on 16 vCPUs (AMD EPYC).", "VASP, RPA@r²SCAN total energy at reduced cutoffs with its ground state, 2 runs (8 atoms, 380 eV cutoff, bands to 220 eV, 150 eV response cutoff): 5.9 min (12 k-points) and 12 min (24 k-points) on 16 vCPUs (AMD EPYC).", "VASP, RPA@r²SCAN total energy at reduced cutoffs with its ground state (8 atoms, 54 k-points, 380 eV cutoff, bands to 220 eV, 150 eV response cutoff): 21 min on 32 vCPUs (AMD EPYC).", "Together these used 43 vCPU-hours."]}}